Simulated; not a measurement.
{"series": "Al0.75Sc0.25N with 3 X on cation sites and 1 cation vacancy, in a cell of 48 formula units, as a film at -1% strain", "what_changes": "the element X", "about": "These values are gathered from the members' own records, and the series may have further members that aren't given here. A pair of members is compared in the methods that have both. The methods disagree on it if two put it in opposite orders, each by more than any stated margin, and it's otherwise too close to tell if one is within that margin. Signs are counted likewise. A percentage is null where the mean size is within the margin. Agreement between methods doesn't show that they're right.", "quantities": [{"quantity": "the wurtzite phase's gap, in eV", "methods_and_checks": ["DFT, from structures that the learned potential PET-MAD proposed. Each semilocal functional has its own relaxations, and any other method is a single point on those of r²SCAN+rVV10. A film is a bulk cell, strained from its own composition's stress-free wurtzite phase. The gap counts a defect's level. The nearest checks against measurements follow. The HSE06 gap, against AlScN, AlBN, AlYN and ZnMgO films: 12% off on 13 values (mark 10%); the changes are 39% off; 7 of 8 go the right way. This missed our marks."], "members": [{"member": "Hf", "r²SCAN+rVV10": 2.86, "r²SCAN": 2.86, "PBEsol": 2.49, "LDA": 2.48, "HSE06": 3.68}, {"member": "Zr", "r²SCAN+rVV10": 2.78, "r²SCAN": 2.79, "PBEsol": 2.42, "LDA": 2.4, "HSE06": 3.59}, {"member": "Si", "r²SCAN+rVV10": 3.17, "r²SCAN": 3.19, "PBEsol": 2.75, "LDA": 2.73, "HSE06": 4.01}], "agreement": {"margin": 0.03, "all methods": {"on_each_member's_sign": {"agree": 3, "disagree": 0}, "on_each_pair's_order": {"agree": 3, "disagree": 0}}, "r²SCAN against r²SCAN+rVV10": {"on_each_member's_sign": {"agree": 3, "disagree": 0}, "on_each_pair's_order": {"agree": 3, "disagree": 0}, "mean_difference": 0.01, "mean_absolute_difference_as_percent_of_the_mean_size": 0.3, "mean_absolute_difference_in_changes_between_members_as_percent_of_their_mean_size": 5.1}, "PBEsol against r²SCAN+rVV10": {"on_each_member's_sign": {"agree": 3, "disagree": 0}, "on_each_pair's_order": {"agree": 3, "disagree": 0}, "mean_difference": -0.383, "mean_absolute_difference_as_percent_of_the_mean_size": 13.1, "mean_absolute_difference_in_changes_between_members_as_percent_of_their_mean_size": 15.4}, "LDA against r²SCAN+rVV10": {"on_each_member's_sign": {"agree": 3, "disagree": 0}, "on_each_pair's_order": {"agree": 3, "disagree": 0}, "mean_difference": -0.4, "mean_absolute_difference_as_percent_of_the_mean_size": 13.6, "mean_absolute_difference_in_changes_between_members_as_percent_of_their_mean_size": 15.4}, "HSE06 against r²SCAN+rVV10": {"on_each_member's_sign": {"agree": 3, "disagree": 0}, "on_each_pair's_order": {"agree": 3, "disagree": 0}, "mean_difference": 0.823, "mean_absolute_difference_as_percent_of_the_mean_size": 28.0, "mean_absolute_difference_in_changes_between_members_as_percent_of_their_mean_size": 7.7}}}, {"quantity": "the barrier to uniform reversal by the layered hexagonal structure, in meV per formula unit", "methods_and_checks": ["DFT, from structures that the learned potential PET-MAD proposed. Each semilocal functional has its own relaxations, and any other method is a single point on those of r²SCAN+rVV10. A film is a bulk cell, strained from its own composition's stress-free wurtzite phase. A barrier is its top over the starting state, so it leaves out the larger climb from any lower structure on the way. Barriers have no measured values. The nearest checks against measurements follow, for r²SCAN+rVV10. The steepest slope of a uniform reversal's energy against its polarisation, in stress-free cells, against alloy films' coercive fields: 4.0 times as large on 9 values (mark 50%). This missed our marks. In clamped AlScN it's 6 times. Films switch by nuclei and moving walls. That slope's relative changes, against those of coercive fields: the changes are 39% off; 12 of 14 go the right way. This met our marks."], "members": [{"member": "Hf", "r²SCAN+rVV10": 256.4, "r²SCAN": 264.7, "PBEsol": 212.7, "LDA": 210.5, "HSE06": 255.2}, {"member": "Zr", "r²SCAN+rVV10": 259.9, "r²SCAN": 267.7, "PBEsol": 215.2, "LDA": 213.8, "HSE06": 255.2}, {"member": "Si", "r²SCAN+rVV10": 349.7, "r²SCAN": 357.2, "PBEsol": 308.1, "LDA": 308.4, "HSE06": 348.6}], "agreement": {"margin": 2.0, "all methods": {"on_each_member's_sign": {"agree": 3, "disagree": 0}, "on_each_pair's_order": {"agree": 2, "disagree": 0, "too_close_to_tell": 1}}, "r²SCAN against r²SCAN+rVV10": {"on_each_member's_sign": {"agree": 3, "disagree": 0}, "on_each_pair's_order": {"agree": 3, "disagree": 0}, "mean_difference": 7.87, "mean_absolute_difference_as_percent_of_the_mean_size": 2.7, "mean_absolute_difference_in_changes_between_members_as_percent_of_their_mean_size": 0.9}, "PBEsol against r²SCAN+rVV10": {"on_each_member's_sign": {"agree": 3, "disagree": 0}, "on_each_pair's_order": {"agree": 3, "disagree": 0}, "mean_difference": -43.3, "mean_absolute_difference_as_percent_of_the_mean_size": 15.0, "mean_absolute_difference_in_changes_between_members_as_percent_of_their_mean_size": 3.3}, "LDA against r²SCAN+rVV10": {"on_each_member's_sign": {"agree": 3, "disagree": 0}, "on_each_pair's_order": {"agree": 3, "disagree": 0}, "mean_difference": -44.4, "mean_absolute_difference_as_percent_of_the_mean_size": 15.4, "mean_absolute_difference_in_changes_between_members_as_percent_of_their_mean_size": 5.1}, "HSE06 against r²SCAN+rVV10": {"on_each_member's_sign": {"agree": 3, "disagree": 0}, "on_each_pair's_order": {"agree": 2, "disagree": 0, "too_close_to_tell": 1}, "mean_difference": -2.33, "mean_absolute_difference_as_percent_of_the_mean_size": 0.8, "mean_absolute_difference_in_changes_between_members_as_percent_of_their_mean_size": 3.9}}}, {"quantity": "the barrier on the lowest free path found, in meV per formula unit", "methods_and_checks": ["DFT, from structures that the learned potential PET-MAD proposed. Each semilocal functional has its own relaxations, and any other method is a single point on those of r²SCAN+rVV10. A film is a bulk cell, strained from its own composition's stress-free wurtzite phase. A barrier is its top over the starting state, so it leaves out the larger climb from any lower structure on the way. On a free path the rows of atoms needn't reverse in step, so its barrier depends on the cell's size. The main method is r²SCAN+rVV10. The other methods have only the saddle that is highest in the main one. Barriers have no measured values. The nearest checks against measurements follow, for r²SCAN+rVV10. The steepest slope of a uniform reversal's energy against its polarisation, in stress-free cells, against alloy films' coercive fields: 4.0 times as large on 9 values (mark 50%). This missed our marks. In clamped AlScN it's 6 times. Films switch by nuclei and moving walls. That slope's relative changes, against those of coercive fields: the changes are 39% off; 12 of 14 go the right way. This met our marks."], "members": [{"member": "Hf", "r²SCAN+rVV10": 64.9, "r²SCAN": 63.2, "PBEsol": 60.9, "LDA": 62.7, "HSE06": 61.8}, {"member": "Zr", "r²SCAN+rVV10": 64.5, "r²SCAN": 62.7, "PBEsol": 60.5, "LDA": 62.3, "HSE06": 61.1}, {"member": "Si", "r²SCAN+rVV10": 72.0, "r²SCAN": 68.0, "PBEsol": 70.7, "LDA": 74.3, "HSE06": 68.0}], "agreement": {"margin": 2.0, "all methods": {"on_each_member's_sign": {"agree": 3, "disagree": 0}, "on_each_pair's_order": {"agree": 2, "disagree": 0, "too_close_to_tell": 1}}, "r²SCAN against r²SCAN+rVV10": {"on_each_member's_sign": {"agree": 3, "disagree": 0}, "on_each_pair's_order": {"agree": 2, "disagree": 0, "too_close_to_tell": 1}, "mean_difference": -2.5, "mean_absolute_difference_as_percent_of_the_mean_size": 3.7, "mean_absolute_difference_in_changes_between_members_as_percent_of_their_mean_size": 30.7}, "PBEsol against r²SCAN+rVV10": {"on_each_member's_sign": {"agree": 3, "disagree": 0}, "on_each_pair's_order": {"agree": 2, "disagree": 0, "too_close_to_tell": 1}, "mean_difference": -3.1, "mean_absolute_difference_as_percent_of_the_mean_size": 4.6, "mean_absolute_difference_in_changes_between_members_as_percent_of_their_mean_size": 36.0}, "LDA against r²SCAN+rVV10": {"on_each_member's_sign": {"agree": 3, "disagree": 0}, "on_each_pair's_order": {"agree": 2, "disagree": 0, "too_close_to_tell": 1}, "mean_difference": -0.7, "mean_absolute_difference_as_percent_of_the_mean_size": 3.3, "mean_absolute_difference_in_changes_between_members_as_percent_of_their_mean_size": 60.0}, "HSE06 against r²SCAN+rVV10": {"on_each_member's_sign": {"agree": 3, "disagree": 0}, "on_each_pair's_order": {"agree": 2, "disagree": 0, "too_close_to_tell": 1}, "mean_difference": -3.5, "mean_absolute_difference_as_percent_of_the_mean_size": 5.2, "mean_absolute_difference_in_changes_between_members_as_percent_of_their_mean_size": 12.0}}}, {"quantity": "the polarisation that reverses by the layered hexagonal structure, in μC/cm²", "methods_and_checks": ["DFT, from structures that the learned potential PET-MAD proposed. Each semilocal functional has its own relaxations, and any other method is a single point on those of r²SCAN+rVV10. A film is a bulk cell, strained from its own composition's stress-free wurtzite phase. The nearest checks against measurements follow, for r²SCAN+rVV10. The polarisation, against the remanent one of AlScN, AlBN, AlYN, AlGdN, GaScN and ZnMgO films: 7% off on 15 values (mark 10%); the changes are 37% off; 6 of 6 go the right way. This met our marks."], "members": [{"member": "Hf", "r²SCAN+rVV10": 108.5, "r²SCAN": 109.2, "PBEsol": 106.7, "LDA": 107.2}, {"member": "Zr", "r²SCAN+rVV10": 108.3, "r²SCAN": 108.9, "PBEsol": 106.5, "LDA": 107.0}, {"member": "Si", "r²SCAN+rVV10": 122.1, "r²SCAN": 122.2, "PBEsol": 121.1, "LDA": 122.5}], "agreement": {"margin": 0.3, "all methods": {"on_each_member's_sign": {"agree": 3, "disagree": 0}, "on_each_pair's_order": {"agree": 2, "disagree": 0, "too_close_to_tell": 1}}, "r²SCAN against r²SCAN+rVV10": {"on_each_member's_sign": {"agree": 3, "disagree": 0}, "on_each_pair's_order": {"agree": 2, "disagree": 0, "too_close_to_tell": 1}, "mean_difference": 0.467, "mean_absolute_difference_as_percent_of_the_mean_size": 0.4, "mean_absolute_difference_in_changes_between_members_as_percent_of_their_mean_size": 4.3}, "PBEsol against r²SCAN+rVV10": {"on_each_member's_sign": {"agree": 3, "disagree": 0}, "on_each_pair's_order": {"agree": 2, "disagree": 0, "too_close_to_tell": 1}, "mean_difference": -1.53, "mean_absolute_difference_as_percent_of_the_mean_size": 1.4, "mean_absolute_difference_in_changes_between_members_as_percent_of_their_mean_size": 5.8}, "LDA against r²SCAN+rVV10": {"on_each_member's_sign": {"agree": 3, "disagree": 0}, "on_each_pair's_order": {"agree": 2, "disagree": 0, "too_close_to_tell": 1}, "mean_difference": -0.733, "mean_absolute_difference_as_percent_of_the_mean_size": 0.9, "mean_absolute_difference_in_changes_between_members_as_percent_of_their_mean_size": 12.3}}}]}